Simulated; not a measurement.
{"formula": "Ta4MoS8", "space_group": "P-3m1", "property": "band gap", "method": {"name": "HSE06, without phonons or spin–orbit coupling", "program": "dft", "known_error": "In our tests HSE06 left no gap in two magnets that are measured to have one of about 1 eV or more."}, "notes": ["The calculation keeps the crystal's symmetry, so it could miss a gap that needs orbitals or charges to order, or atoms to pair.", "Spin–orbit coupling, which is left out, can open a gap in a partly filled 4d or 5d shell.", "An atomic sphere holds only a third to three quarters of a 4d or 5d ion's spin."], "caution": "The crystal's structure or ground state is in some doubt; see the notes after the results.", "structure": {"cell": {"a": 3.304, "c": 24.713}, "sites": [["Ta", "2c", 0, 0, 0.1289], ["Ta", "2c", 0, 0, 0.3766], ["Mo", "1a", 0, 0, 0], ["S", "2d", "1/3", "2/3", 0.0646], ["S", "2d", "1/3", "2/3", 0.1918], ["S", "2d", "1/3", "2/3", 0.5603], ["S", "2d", "1/3", "2/3", 0.6866]], "relaxed_in": "r²SCAN+rVV10", "starting_structure": "a calculated one from the Materials Project"}, "values": {"band_gap_eV": 0.0, "sizes_of_the_largest_moments_within_atomic_spheres_μB": {"Ta": 0.38, "Mo": 0.26}}, "ground_state": {"method": "r²SCAN+rVV10", "program": "dft", "energy_above_hull_meV_per_atom": 124, "band_gap_eV": 0.0, "band_gap_with_spin_orbit_eV": 0.0, "magnetic_order": "ferromagnetic", "kind_of_order_is_decided_in_this_method": false}, "notes_on_the_results": {"notes": ["Neither spin has a gap at the Fermi level in HSE06.", "The remaining notes are on the crystal's structure and ground state.", "The crystal lies 124 meV per atom above another structure of this formula, one built by analogy with a form of CrNb₄S₈, in space group P6_3/mmc.", "The magnetic order is undecided, since the lowest states are too close to rank with confidence. DFT often gives a metal weak moments that the real one lacks, so this one's may not be real.", "The Ta ions lie on a symmetry axis and, by a rough count from the net moment, may have their d level partly filled. Uniform strains that split it led to no clearly lower state, but no run started from a Jahn–Teller distortion that alternates from ion to ion. So r²SCAN+rVV10 could have missed a gap that needs such a distortion, or an order of the orbitals or charges."]}, "run_times": {"this_property": ["HSE06 single point with band energies (13 atoms, 144 k-points, bands at 9 k-points, spin-polarised): 3.4 min on 16 vCPUs (Intel Xeon).", "HSE06 single point with band energies (13 atoms, 144 k-points, bands at 9 k-points, spin-polarised): 2.0 min on 32 vCPUs (AMD EPYC).", "PBEsol+U single point, 7 runs (13 atoms, 25 k-points, spin-polarised): 13 s to 2.4 min each on 4 vCPUs (Intel Xeon), summing to 8.3 min.", "PBEsol+U search for the lowest filling of the orbitals (13 atoms, 25 k-points, spin-polarised, light settings): 2.1 min on 4 vCPUs (Intel Xeon).", "PBEsol+U single point, 2 runs (13 atoms, 25 k-points, spin-polarised): 11 to 16 s each on 4 vCPUs (Intel Xeon).", "Together these used 2.7 vCPU-hours."]}}